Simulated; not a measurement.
{"formula": "SrCa2Ag6", "space_group": "P6/mmm", "property": "plasma frequency and Fermi velocity", "method": {"name": "r²SCAN", "program": "The DFT code and BoltzTraP2 26.3.1", "known_error": "In our tests on 28 metals, its plasma frequencies missed the measured ones by 13% in the median and were mostly too high, most of all in the magnets Fe and FeSn, at 1.7 and 2.6 times the measured."}, "notes": ["BoltzTraP2 interpolated the bands from 3500 irreducible k-points. The sums over the Fermi surface are at 300 K, without spin–orbit coupling. The plasma frequency is Drude's, unscreened. All electrons are taken to have one mean free path λ, which isn't calculated. Correlations that make electrons heavier are left out."], "structure": {"cell": {"a": 8.216, "c": 3.755}, "sites": [["Sr", "1a", 0, 0, 0], ["Ca", "2c", "1/3", "2/3", 0], ["Ag", "6k", 0.3356, 0, 0.5]], "relaxed_in": "r²SCAN", "starting_structure": "a calculated one from the Alexandria database"}, "values": {"plasma_frequency_eV": 5.3, "rms_fermi_velocity_1e5_m_per_s": 8.73, "resistivity_times_mean_free_path_1e-16_ohm_m2": 15.9, "lowest_plasma_frequency_eV": 4.44, "highest_plasma_frequency_eV": 5.68, "resistivity_times_mean_free_path_along_best_axis_1e-16_ohm_m2": 14.0, "resistivity_times_mean_free_path_along_worst_axis_1e-16_ohm_m2": 22.1}, "ground_state": {"method": "r²SCAN", "program": "dft", "energy_above_hull_meV_per_atom": 35, "magnetic_order": "none"}, "notes_on_the_results": {"notes": ["The plasma frequency is 5.68 eV in the ab plane and 4.44 along c, with a root mean square of 5.30. On their own k-mesh, these sums have 0.34 states per eV and atom at the Fermi level.", "The resistivity times λ is 14.0 × 10⁻¹⁶ Ω m² in the ab plane and 22.1 along c, with a harmonic mean of 15.9."]}, "run_times": {"this_property": ["r²SCAN single point with band energies (9 atoms, 275 k-points, bands at 49 k-points): 19 s on 4 vCPUs (AMD EPYC).", "r²SCAN single point with band energies, 14 runs (9 atoms, 275 k-points): from 9 s (bands at 100 k-points) to 25 s (bands at 875 k-points) on 16 vCPUs (AMD EPYC), summing to 3.9 min.", "BoltzTraP2, band interpolation and Boltzmann transport, 5 runs (9 atoms, 6 bands): from 10 s (100 irreducible k-points) to 21 s (1,300 irreducible k-points) on 4 vCPUs (AMD EPYC), summing to 65 s.", "BoltzTraP2, band interpolation and Boltzmann transport (9 atoms, 6 bands, 3,500 irreducible k-points): 1.8 min on 32 vCPUs (AMD EPYC).", "Together these used 2.1 vCPU-hours."]}}